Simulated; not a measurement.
{"formula": "Sr2NiRh", "space_group": "R3m", "property": "Bader charges", "method": {"name": "r²SCAN+rVV10, with Bader's analysis of the density", "program": "our DFT code", "known_error": "In our tests on over 100 crystals, our DFT code's and VASP's mean charges of an element differed by 0.01 e in the median, and by about 0.3 e at most, in perchlorates, where our DFT code's match a calculation with all the electrons."}, "notes": ["A Bader charge is not an oxidation state: in a salt it's usually smaller, and in an alloy it also counts how the atoms share the space.", "Our own script averages the atoms' charges, and gives any maximum of the density on a bond between two like atoms of a non-metal or metalloid to those atoms.", "Electrons between the atoms, as in an electride, count as an atom's unless the density has a maximum there."], "caution": "The crystal's structure or ground state is in some doubt; see the notes after the results.", "values": {"mean_charges_e": {"Sr": 0.96, "Ni": -0.64, "Rh": -1.28}, "mean_basin_volumes_Å3": {"Sr": 34.7, "Ni": 21.2, "Rh": 29.8}}, "structure": {"cell": {"a": 4.166, "c": 24.036}, "sites": [["Sr", "3a", 0, 0, 0], ["Sr", "3a", 0, 0, 0.1645], ["Ni", "3a", 0, 0, 0.4154], ["Rh", "3a", 0, 0, 0.7491]], "relaxed_in": "r²SCAN+rVV10", "starting_structure": "a calculated one from the Alexandria database"}, "ground_state": {"method": "r²SCAN+rVV10", "program": "our DFT code", "energy_above_hull_meV_per_atom": 0, "magnetic_order": "antiferromagnetic", "kind_of_order_is_decided_in_this_method": false}, "notes_on_the_results": {"notes": ["The remaining notes are on the crystal's structure and ground state.", "The magnetic order is undecided, since the lowest states are too close to rank with confidence. DFT often gives a metal weak moments that the real one lacks, so this one's may not be real."]}, "run_times": {"this_property": ["Our DFT code, r²SCAN+rVV10 single point with Bader charges (8 atoms, 1,024 k-points, spin-polarised): 2.0 min on 16 vCPUs (AMD EPYC)."]}}